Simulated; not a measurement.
{"material": "amorphous Mg₅₀Si₅₀ oxynitride with 20% N", "family": "silicate glasses and oxynitrides", "design": {"base": "Si", "second": "Mg", "second_percent": 50, "third": null, "third_percent": 0, "fourth": null, "fourth_percent": 0, "nitrogen": 20}, "nominal_atomic_percent": {"Mg": 21.15, "N": 11.54, "O": 46.15, "Si": 21.15}, "method": "One cell of this glass, which learned potentials quenched from the melt and DFT then relaxed. One cell's values scatter about the glass's. Springs kept the hot anions from pairing. So fast a quench leaves more disorder than a real glass has, and the composition may really crystallise or unmix. VASP then calculated the cells in r²SCAN+rVV10 at one k-point, without spin. A cell counts as relaxed if no force is over 0.15 eV/Å. A learned potential proposes how the ions follow a strain or a field, and directions in which it slides are pinned. That can leave one cell's modulus a fifth too high. The moduli are Voigt's averages, an upper bound. Neighbours are counted within 1.32 times the cation's usual distance to its three nearest anions, and their means are over the cations. The mean bond length averages each kind of bond's median. The formation energy is from the elements' crystals and molecules, whose runs had their own cutoff and k-meshes, with no correction. The electrons' responses are plain r²SCAN's. The spectrum is of independent electrons on a finer mesh, with the empty bands raised by HSE06's shift. Tauc's line is fitted where α is 30,000 to 200,000 per cm, and no gap is given where it ends well below the cells' lowest transitions. The index is at 633 nm, from ε∞ in a finite field, with that spectrum's dispersion.", "check_against_measurements": {"summary": "Against measurements on dense films and bulk glasses of oxides and oxynitrides, this method's mean error, and its root-mean-square error in a change, were: density 1% low and 5% (45 cases); Young's modulus 18% low and 21% (29 cases); index 1% high and 3% (34 cases); dielectric constant κ 3% low and 37% (76 cases); Tauc gap 13% low and 23% (31 cases, and 1 with no value). Over amorphous materials of all sorts, they were 1% high and 2% for 50 bond lengths, and 1% high and 13% for 53 coordination numbers. No formation energy or thermal conductivity was compared.", "properties": {"density": {"bar": "met", "least_change_taken_as_resolved": "12%"}, "Young's modulus": {"bar": "missed, with an error in a change of 21% (23% among films), against a bar of 11% and 64% for predicting no change", "least_change_taken_as_resolved": "26%"}, "refractive index": {"bar": "missed, with an error in a change of 4.1% among films, against a bar of 3.5% and 19% for predicting no change", "least_change_taken_as_resolved": "7%"}, "dielectric constant κ": {"bar": "missed, with an error in a change of 37% (45% among films), against a bar of 15% and 90% for predicting no change", "least_change_taken_as_resolved": "45%"}, "Tauc gap": {"bar": "missed, with an error in a change of 23%, against a bar of 9% and 39% for predicting no change", "least_change_taken_as_resolved": "26%"}, "mean bond length": {"bar": "missed, with an error in a change of 2.7% among films, against a bar of 2% and 22% for predicting no change", "least_change_taken_as_resolved": "4%"}, "mean coordination number": {"bar": "missed, with an error in a change of 13% (15% among films), against a bar of 10% and 69% for predicting no change", "least_change_taken_as_resolved": "17%"}}}, "atoms_in_the_cell": {"Mg": 22, "N": 12, "O": 48, "Si": 22}, "density_g_per_cm3": 2.902, "youngs_modulus_gpa": 133.912, "mean_coordination": 4.455, "mean_bond_length_angstrom": 1.889, "formation_energy_ev_per_atom": -2.589, "static_dielectric_constant": 8.053, "refractive_index": 1.696, "tauc_gap_ev": 5.093, "bulk_modulus_gpa": 91.636, "shear_modulus_gpa": 53.29, "electronic_dielectric_constant": 2.824, "hse06_gap_between_levels_at_gamma_ev": 4.192, "failures": [], "structure_from_the_learned_potential": {"cubic_cell_side_angstrom": 10.639, "positions_angstrom": {"Mg": [[8.759, 3.933, 2.101], [7.969, 1.176, 2.296], [0.352, 1.126, 3.257], [4.579, 4.548, 5.276], [4.81, 9.284, 1.935], [7.836, 6.053, 4.188], [7.537, 10.401, 7.537], [6.565, 1.714, 5.288], [9.352, 1.405, 10.47], [10.005, 9.447, 8.059], [4.942, 8.232, 9.417], [4.756, 5.231, 8.952], [6.276, 6.112, 1.131], [3.111, 1.945, 3.245], [1.485, 2.71, 5.563], [0.198, 8.319, 3.601], [4.745, 0.514, 10.007], [9.828, 2.61, 7.542], [7.883, 7.279, 8.656], [2.844, 7.176, 5.658], [1.464, 3.895, 9.043], [0.273, 6.555, 8.423]], "N": [[10.07, 1.863, 5.128], [9.044, 9.896, 6.216], [9.593, 7.118, 4.775], [6.497, 5.595, 5.809], [1.194, 10.317, 7.072], [7.954, 9.29, 9.061], [6.034, 10.573, 6.279], [2.821, 5.559, 1.786], [9.048, 6.16, 10.099], [6.979, 2.946, 1.724], [8.013, 3.054, 6.401], [9.755, 2.075, 1.868]], "O": [[10.074, 10.135, 3.733], [1.002, 5.999, 3.831], [1.206, 2.407, 7.591], [5.573, 3.693, 7.423], [4.057, 5.99, 6.931], [2.026, 3.545, 3.717], [0.29, 8.348, 9.438], [1.609, 5.743, 9.803], [4.346, 2.517, 1.968], [1.77, 8.758, 4.798], [6.071, 1.905, 9.917], [3.715, 6.018, 4.259], [8.325, 3.32, 10.064], [2.111, 7.864, 0.685], [7.837, 0.78, 4.184], [10.416, 4.395, 5.599], [7.321, 8.257, 5.139], [1.939, 0.858, 4.486], [10.081, 0.874, 8.668], [7.683, 5.079, 8.184], [8.48, 4.15, 3.968], [1.127, 6.433, 6.503], [3.562, 10.24, 5.927], [5.49, 9.722, 3.662], [4.432, 9.773, 8.49], [2.031, 0.75, 9.589], [5.772, 9.508, 0.169], [0.799, 10.054, 0.854], [4.936, 7.324, 2.099], [5.982, 7.121, 8.154], [9.237, 7.54, 7.313], [0.457, 2.799, 10.287], [7.627, 7.992, 0.804], [3.418, 3.762, 8.797], [4.967, 8.045, 5.773], [4.099, 6.631, 10.186], [0.47, 4.341, 1.814], [1.725, 1.694, 1.623], [5.518, 2.984, 4.249], [5.419, 4.958, 2.59], [3.353, 3.238, 6.096], [10.235, 7.788, 1.421], [8.212, 5.935, 2.05], [4.258, 1.438, 7.798], [6.066, 4.652, 10.408], [8.135, 0.063, 0.736], [3.506, 10.531, 0.936], [10.168, 4.42, 8.408]], "Si": [[0.156, 5.997, 5.287], [2.061, 0.425, 0.545], [5.473, 6.729, 6.638], [8.883, 6.929, 0.932], [8.845, 8.222, 5.86], [6.678, 3.154, 0.038], [5.948, 9.252, 5.102], [9.177, 3.319, 5.138], [5.574, 3.265, 2.625], [7.423, 9.473, 10.609], [4.169, 6.062, 2.732], [2.639, 6.364, 0.235], [4.546, 10.607, 7.127], [1.085, 0.883, 8.202], [0.444, 2.796, 1.22], [0.672, 8.499, 0.33], [1.977, 10.189, 5.58], [8.848, 4.716, 9.296], [9.24, 0.312, 4.902], [7.006, 4.348, 6.876], [1.654, 4.855, 2.845], [4.039, 3.013, 7.531]]}}, "structure_relaxed_by_dft": {"cubic_cell_side_angstrom": 10.612, "positions_angstrom": {"Mg": [[8.726, 3.924, 2.099], [7.951, 1.16, 2.296], [0.362, 1.114, 3.233], [4.551, 4.524, 5.256], [4.79, 9.274, 1.928], [7.797, 6.039, 4.165], [7.541, 10.44, 7.539], [6.525, 1.704, 5.263], [9.347, 1.374, 10.458], [9.977, 9.416, 8.041], [4.938, 8.214, 9.41], [4.738, 5.219, 8.932], [6.254, 6.116, 1.11], [3.137, 1.953, 3.252], [1.478, 2.703, 5.541], [0.198, 8.285, 3.588], [4.728, 0.517, 9.973], [9.804, 2.598, 7.531], [7.867, 7.258, 8.647], [2.836, 7.159, 5.657], [1.462, 3.888, 9.014], [0.278, 6.541, 8.402]], "N": [[10.057, 1.857, 5.111], [9.023, 9.871, 6.203], [9.554, 7.092, 4.769], [6.474, 5.57, 5.795], [1.197, 10.28, 7.044], [7.933, 9.271, 9.029], [6.02, 10.542, 6.276], [2.821, 5.547, 1.787], [9.039, 6.141, 10.076], [6.952, 2.921, 1.706], [7.986, 3.028, 6.388], [9.726, 2.079, 1.87]], "O": [[10.053, 10.102, 3.718], [0.999, 5.999, 3.824], [1.205, 2.397, 7.566], [5.556, 3.678, 7.417], [4.038, 5.969, 6.926], [2.031, 3.542, 3.715], [0.294, 8.334, 9.416], [1.608, 5.731, 9.783], [4.296, 2.558, 1.902], [1.775, 8.724, 4.765], [6.09, 1.878, 9.847], [3.703, 6.005, 4.258], [8.318, 3.303, 10.034], [2.108, 7.856, 0.697], [7.818, 0.79, 4.18], [10.39, 4.381, 5.578], [7.297, 8.241, 5.113], [1.946, 0.852, 4.459], [10.061, 0.857, 8.653], [7.676, 5.066, 8.161], [8.437, 4.135, 3.963], [1.126, 6.418, 6.498], [3.562, 10.215, 5.898], [5.474, 9.721, 3.652], [4.4, 9.729, 8.471], [2.039, 0.75, 9.562], [5.755, 9.501, 0.172], [0.785, 10.05, 0.854], [4.928, 7.323, 2.102], [5.969, 7.091, 8.144], [9.217, 7.514, 7.301], [0.458, 2.789, 10.255], [7.588, 7.953, 0.781], [3.41, 3.744, 8.8], [4.95, 8.024, 5.763], [4.101, 6.615, 10.174], [0.462, 4.348, 1.81], [1.721, 1.705, 1.624], [5.446, 2.94, 4.208], [5.425, 4.957, 2.591], [3.341, 3.22, 6.091], [10.201, 7.78, 1.424], [8.188, 5.919, 2.05], [4.239, 1.423, 7.796], [6.054, 4.635, 10.374], [8.135, 0.041, 0.755], [3.499, 10.514, 0.945], [10.159, 4.414, 8.375]], "Si": [[0.151, 5.984, 5.28], [2.055, 0.443, 0.55], [5.459, 6.707, 6.625], [8.859, 6.907, 0.93], [8.814, 8.201, 5.85], [6.671, 3.134, 0.02], [5.929, 9.236, 5.093], [9.149, 3.301, 5.123], [5.544, 3.26, 2.584], [7.404, 9.452, 10.577], [4.165, 6.057, 2.732], [2.637, 6.352, 0.247], [4.53, 10.57, 7.113], [1.093, 0.871, 8.175], [0.438, 2.8, 1.216], [0.668, 8.491, 0.337], [1.976, 10.157, 5.551], [8.842, 4.7, 9.272], [9.224, 0.311, 4.89], [6.991, 4.328, 6.862], [1.651, 4.853, 2.842], [4.026, 2.997, 7.528]]}}, "run_times": ["melt and quench on the learned potential PET-MAD-S 1.6 (with VASP's single points, to correct its pressure), 6 runs (104 atoms): 4,289 to 4,578 s each on 4 vCPUs (Intel Xeon).", "r²SCAN+rVV10 relaxation in VASP, 6 runs (104 atoms): 261 to 435 s each on 16 vCPUs (AMD EPYC, Intel Xeon).", "r²SCAN response to a field in VASP, 4 runs (104 atoms): 686 to 1,147 s each on 16 vCPUs (AMD EPYC).", "r²SCAN+rVV10 force constants in VASP, 4 runs (104 atoms): 374 to 498 s each on 16 vCPUs (AMD EPYC, Intel Xeon).", "r²SCAN+rVV10 elastic constants in VASP, 6 runs (104 atoms): 556 to 971 s each on 16 vCPUs (AMD EPYC).", "HSE06 levels in VASP, 4 runs (104 atoms): 77 to 151 s each on 16 vCPUs (AMD EPYC, Intel Xeon).", "r²SCAN optical spectrum in VASP, 4 runs (104 atoms): 385 to 596 s each on 16 vCPUs (AMD EPYC, Intel Xeon)."]}